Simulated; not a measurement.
{"formula": "CrNiPd3", "space_group": "C2/c", "property": "electric field gradients and quadrupole couplings", "method": {"name": "r²SCAN", "program": "our DFT code", "known_error": "In our tests on 74 crystals, none a known magnet or with a U, 83 quadrupole couplings lay typically 10% from the measured ones, but small ones can be far off, and in four salts with nearly degenerate d orbitals Fe's Mössbauer splittings were mostly 1.6 to 3 times too large."}, "notes": ["The gradients are for atoms at rest. Vzz is the tensor's principal value of largest size. A coupling is the size of eQVzz/h, for the isotope's tabulated quadrupole moment Q (Stone, IAEA, INDC(NDS)-0833, 2021). A site's number counts its element's sites in the structure's order.", "The gradient at Ni is less sure than the known error says. In our repeats of gradients over 0.3 × 10²¹ V/m² that passed our other checks, our DFT code's and VASP's sizes differed by over a quarter at 17 of 48 sites of Ni and 12 of 44 of Ir, against 4% of all others.", "The gradients are those of the magnetic state, whose order, uneven filling of the orbitals or slight distortion can give a site a gradient or an asymmetry that the structure's symmetry forbids. Where it makes a site's atoms differ, the largest is given. An NQR line leaves out the hyperfine field of that order, which would split it.", "The remaining notes are on the crystal's structure and ground state.", "r²SCAN puts the magnetic metals Cr, Fe and Co too low in energy beside many of their compounds, so one that has been made can seem unstable, most of all where that element is among its competing phases.", "r²SCAN can give a metal moments that are too large, or that the real one lacks, and can choose the wrong order."], "caution": "Some of these results are doubtful; see the notes after them.", "structure": {"cell": {"a": 4.601, "b": 13.846, "c": 4.599, "beta": 106.77}, "sites": [["Cr", "4e", 0, 0.1512, 0.25], ["Ni", "4e", 0, 0.3506, 0.25], ["Pd", "4e", 0, 0.5536, 0.25], ["Pd", "4e", 0, 0.7498, 0.25], ["Pd", "4e", 0, 0.9447, 0.25]], "relaxed_in": "r²SCAN", "starting_structure": "a calculated one from the Alexandria database"}, "values": {"sites": {"Cr": {"Vzz_1e21_V_per_m2": 1.06, "asymmetry": 0.11, "Vzz_axis": "towards a neighbouring Ni", "isotope": "53Cr", "quadrupole_coupling_size_MHz": 3.83, "highest_NQR_line_MHz": 1.92}, "Ni": {"Vzz_1e21_V_per_m2": 1.13, "asymmetry": 0.47, "isotope": "61Ni", "quadrupole_coupling_size_MHz": 4.43, "highest_NQR_line_MHz": 2.29}, "Pd1": {"Vzz_1e21_V_per_m2": 2.89, "asymmetry": 0.22, "isotope": "105Pd", "quadrupole_coupling_size_MHz": 46.1, "highest_NQR_line_MHz": 13.7}, "Pd2": {"Vzz_1e21_V_per_m2": 3.77, "asymmetry": 0.2, "isotope": "105Pd", "quadrupole_coupling_size_MHz": 60.1, "highest_NQR_line_MHz": 17.9}, "Pd3": {"Vzz_1e21_V_per_m2": 3.07, "asymmetry": 0.44, "isotope": "105Pd", "quadrupole_coupling_size_MHz": 48.9, "highest_NQR_line_MHz": 14.2}}}, "ground_state": {"method": "r²SCAN", "program": "our DFT code", "energy_above_hull_meV_per_atom": 72, "magnetic_order": "antiferromagnetic"}, "notes_on_the_results": {"notes": ["By Löwdin's projections, Cr's d orbitals hold 4.90 electrons, and dxy + dx²−y² − (dxz + dyz)/2 − dz² is +0.04, with z along the axis of Vzz. These counts move charge from anions to cations, so they compare only between sites with like neighbours, and to about 0.03 electron. A positive imbalance makes Vzz more positive, but uneven p orbitals, which aren't counted, often outweigh it.", "The gradient at Pd1, Pd2 and Pd3 is what is left of large parts that cancel. In our repeats of gradients over 0.3 × 10²¹ V/m² that passed our other checks, our DFT code's and VASP's sizes differed by over a quarter at 3 of 36 sites of Pd and 12 of 55 of Pt.", "At Ni, Pd1, Pd2 and Pd3, a coarser mesh of k-points may change the gradient by up to a quarter, or by 0.04 × 10²¹ V/m² where it is small.", "The remaining notes are on the crystal's structure and ground state.", "The crystal's relaxation began in space group Cc with 10 atoms in the primitive cell, and ended within 0.03 Å of the higher symmetry of space group C2/c.", "In its magnetic order, a distortion strains the crystal by up to 0.2% and shifts atoms by up to 0.02 Å, which is averaged out in the structure that is given."]}, "run_times": {"this_property": ["Our DFT code, r²SCAN single point with electric field gradients (20 atoms, 756 k-points, spin-polarised): 12 min on 32 vCPUs (Intel Xeon).", "Our DFT code, r²SCAN single point with electric field gradients (20 atoms, 336 k-points, spin-polarised): 15 min on 16 vCPUs (Intel Xeon).", "Our DFT code, r²SCAN single point (20 atoms, 336 k-points, spin-polarised): 9.6 min on 16 vCPUs (Intel Xeon).", "Together these used 13 vCPU-hours."]}}